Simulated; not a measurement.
{"formula": "ScZr4Ti", "space_group": "P-1", "property": "electric field gradients and quadrupole couplings", "method": {"name": "r²SCAN", "program": "dft", "known_error": "In our tests on 74 crystals, 83 quadrupole couplings of various elements lay typically 10% from the measured ones, and within 25% four times in five, though small ones can be far off."}, "notes": ["The gradients are for atoms at rest. Vzz is the tensor's principal value of largest size. A coupling is the size of eQVzz/h, for the isotope's tabulated quadrupole moment Q (Stone, IAEA, INDC(NDS)-0833, 2021). A site's number counts its element's sites in the structure's order."], "caution": "Some of these results are doubtful; see the notes after them.", "values": {"sites": {"Sc": {"Vzz_1e21_V_per_m2": 2.64, "asymmetry": 0.71, "Vzz_axis": "at 44° to its shortest bond (to Zr)", "isotope": "45Sc", "quadrupole_coupling_size_MHz": 14.1, "highest_NQR_line_MHz": 2.85}, "Zr1": {"Vzz_1e21_V_per_m2": -4.05, "asymmetry": 0.37, "isotope": "91Zr", "quadrupole_coupling_size_MHz": 17.2, "highest_NQR_line_MHz": 5.03}, "Zr2": {"Vzz_1e21_V_per_m2": -5.15, "asymmetry": 0.67, "isotope": "91Zr", "quadrupole_coupling_size_MHz": 21.9, "highest_NQR_line_MHz": 6.11}, "Zr3": {"Vzz_1e21_V_per_m2": -3.14, "asymmetry": 0.94, "isotope": "91Zr", "quadrupole_coupling_size_MHz": 13.4, "highest_NQR_line_MHz": 3.58}, "Zr4": {"Vzz_1e21_V_per_m2": -3.99, "asymmetry": 0.65, "isotope": "91Zr", "quadrupole_coupling_size_MHz": 17.0, "highest_NQR_line_MHz": 4.76}, "Ti": {"Vzz_1e21_V_per_m2": -1.71, "asymmetry": 0.93, "isotope": "49Ti", "quadrupole_coupling_size_MHz": 10.2, "highest_NQR_line_MHz": 1.98}}}, "structure": {"cell": {"a": 5.395, "b": 5.996, "c": 8.768, "alpha": 106.75, "beta": 91.58, "gamma": 90.14}, "sites": [["Sc", "2i", 0.2296, 0.0679, 0.4215], ["Zr", "2i", 0.1546, 0.3623, 0.7749], ["Zr", "2i", 0.29, 0.8556, 0.754], ["Zr", "2i", 0.3223, 0.5508, 0.3857], ["Zr", "2i", 0.3329, 0.726, 0.0743], ["Ti", "2i", 0.1758, 0.2085, 0.0764]], "relaxed_in": "r²SCAN", "starting_structure": "a calculated one from the Alexandria database"}, "ground_state": {"method": "r²SCAN", "program": "dft", "energy_above_hull_meV_per_atom": 82, "magnetic_order": "none"}, "notes_on_the_results": {"notes": ["At Zr1, Zr2, Zr3, Zr4 and Ti, a coarser mesh of k-points may change the gradient by up to a quarter, or by 0.04 × 10²¹ V/m² where it is small.", "Where the asymmetry is near 1, Vzz's sign and axis say little."]}, "run_times": {"this_property": ["r²SCAN single point with electric field gradients, 2 runs (12 atoms): 24 s (350 k-points) and 60 s (756 k-points) on 16 vCPUs."]}}